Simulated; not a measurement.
{"formula": "MgFeRu4Ga2", "space_group": "P4/mmm", "property": "magnetic moments under pressure", "method": {"name": "r²SCAN, from cells of slightly less and more volume with the shape and atoms relaxed, at 0 K", "program": "dft", "known_error": "In our tests of r²SCAN on three strongly magnetic metals, the net moment's fall with pressure was within 12% of the measured one in two of them, but three times too small in YFe₂, and in 29 crystals whose d ln m/d ln V was 1 or more, another meta-GGA found no magnetic order in half, and typically differed by a factor of two in the rest."}, "notes": ["The remaining notes are on the crystal's structure and ground state.", "r²SCAN puts the magnetic metals Cr, Fe and Co too low in energy beside many of their compounds, so one that has been made can seem unstable, most of all where that element is among its competing phases.", "r²SCAN can give a metal moments that are too large, or that the real one lacks, and can choose the wrong order."], "structure": {"cell": {"a": 4.226, "c": 6.067}, "sites": [["Mg", "1a", 0, 0, 0], ["Fe", "1d", 0.5, 0.5, 0.5], ["Ru", "4i", 0, 0.5, 0.2615], ["Ga", "1b", 0, 0, 0.5], ["Ga", "1c", 0.5, 0.5, 0]], "relaxed_in": "r²SCAN", "starting_structure": "a calculated one from the Open Quantum Materials Database"}, "values": {"log_moment_slope_with_log_volume": 0.98, "hydrostatic_bulk_modulus_GPa": 202}, "ground_state": {"method": "r²SCAN", "program": "dft", "energy_above_hull_meV_per_atom": 45, "magnetic_order": "antiferromagnetic"}, "notes_on_the_results": {"notes": ["With 2% less and more volume (steps of 0.02 in ln V), and the shape and atoms relaxed, in the same magnetic order, the pressure changes by +4.24 and −3.85 GPa, which is a bulk modulus of 202 GPa. Each 1% of volume changes a by 0.31% and c by 0.37%.", "The integral of the spin density's size, which is 0.46 μB per atom, changes by −1.97% when squeezed and by +1.96% when stretched, so d ln m/d ln V is 0.98."]}, "run_times": {"this_property": ["r²SCAN relaxation in a fixed cell, 6 runs (16 atoms, 384 k-points, spin-polarised): from 25 s (2 steps) to 67 s (3 steps) on 16 vCPUs (AMD EPYC), summing to 4.7 min."]}}